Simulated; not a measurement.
{"formula": "Th3Pt", "space_group": "Cmcm", "property": "orbital make-up of the electronic states", "method": {"name": "r²SCAN, with Löwdin's projections of the states", "program": "our DFT code", "known_error": "In our tests on 61 crystals, our DFT code and VASP agreed within 0.05 eV on a centre and 1 point on a share nine times in ten, but another choice of orbitals often changes a share by 10 to 60% of itself, and typically moves a centre by 0.1 eV, or by 0.3 for an early metal's d and 0.7 for a metal's p."}, "notes": ["Our DFT code projects the states on free atoms' orbitals, made orthogonal by Löwdin's method, and our own script averages over energy, so counts and shares are approximate.", "A shell's centre is the mean energy of the middle 80% of its filled states, over all its element's atoms, and its marks are the means around their 10% and 90% points. Its count includes its share of the bonds, so a formally empty shell has one too.", "Energies are from the Fermi level, and states are counted down to −12 eV, or −17 for Th 6d. A shell may have gaps between its marks, so its centre is a mean and needn't be a level. Weight in a distant band can pull a mark far out, and the centre too.", "Densities of states are of both spins, and are converged to about 5%, except beside narrow peaks and in dips. Those at the Fermi level are averaged over about 0.1 eV, so beside a steep edge they take in its tail.", "The rest of the states lies in shells that aren't named, such as most elements' outer s, or in no orbital, as between the atoms. Most metals' empty p shells aren't projected on, so their neighbours' counts and shares take in part of that weight.", "The d shell of Th is wide enough to take in part of the neighbours' states, so its weight in the filled states and at the Fermi level can be too high.", "The f shell of Th is empty in the free atom, so its count is mixed in from other states, and its weight in the filled states and at the Fermi level depends much on the projection.", "These states are calculated without spin–orbit coupling, which would split Pt 5d, Th 5f and Th 6d."], "structure": {"cell": {"a": 3.769, "b": 11.984, "c": 10.227}, "sites": [["Th", "4c", 0, 0.0866, 0.25], ["Th", "8f", 0, 0.3647, 0.0499], ["Pt", "4c", 0, 0.7846, 0.25]], "relaxed_in": "r²SCAN", "starting_structure": "a calculated one from the Alexandria database"}, "values": {"filled_shells": {"Th 6d": {"electrons_per_atom": 2.9, "centre_eV": -1.82, "lower_mark_eV": -4.5, "upper_mark_eV": -0.3}, "Th 5f": {"electrons_per_atom": 0.5, "centre_eV": -1.38, "lower_mark_eV": -4.3, "upper_mark_eV": -0.2}, "Pt 5d": {"electrons_per_atom": 8.7, "centre_eV": -4.19, "lower_mark_eV": -4.7, "upper_mark_eV": -3.2}}, "states_at_the_fermi_level_per_eV_per_atom": 1.05, "mean_states_per_eV_per_atom_in_ranges_from_the_fermi_level": {"−1.5 to 0 eV": 1.08, "−0.3 to 0 eV": 1.02, "0 to 0.3 eV": 1.0, "0 to 1.5 eV": 1.37}, "shares_at_the_fermi_level_percent": {"Th 6d": 58, "Th 5f": 24, "Pt 5d": 3, "the rest": 14}, "states_at_the_fermi_level_per_eV_per_atom_of_its_element": {"Th 6d": 0.81, "Th 5f": 0.33, "Pt 5d": 0.14}}, "ground_state": {"method": "r²SCAN", "program": "our DFT code", "energy_above_hull_meV_per_atom": 8, "magnetic_order": "none"}, "notes_on_the_results": {"notes": ["Within 1.5 eV of the Fermi level the density of states, per eV and atom and averaged over about 0.1 eV, is highest (2.29) at the upper end of that range. Within 1.5 eV of the Fermi level it is lowest (0.87) at the lower end of that range."]}, "run_times": {"this_property": ["Our DFT code, r²SCAN single point with density of states (8 atoms, 400 k-points, 2,268-point k-mesh for the density of states): 62 s on 16 vCPUs (Intel Xeon)."]}}